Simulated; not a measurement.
{"formula": "La2GaAl", "space_group": "P2_1/m", "property": "plasma frequency and Fermi velocity", "method": {"name": "r²SCAN", "program": "The DFT code and BoltzTraP2 26.3.1", "known_error": "In our tests on 28 metals, its plasma frequencies missed the measured ones by 13% in the median and were mostly too high, most of all in the magnets Fe and FeSn, at 1.7 and 2.6 times the measured."}, "notes": ["BoltzTraP2 interpolated the bands from 1826 irreducible k-points. The sums over the Fermi surface are at 300 K, without spin–orbit coupling. The plasma frequency is Drude's, unscreened. All electrons are taken to have one mean free path λ, which isn't calculated. Correlations that make electrons heavier are left out.", "These are the figures of the magnetic order that is given, and can change much with that order."], "caution": "The crystal's structure or ground state is in some doubt; see the notes after the results.", "values": {"plasma_frequency_eV": 2.41, "rms_fermi_velocity_1e5_m_per_s": 3.09, "resistivity_times_mean_free_path_1e-16_ohm_m2": 29.9, "lowest_plasma_frequency_eV": 2.07, "highest_plasma_frequency_eV": 2.81, "resistivity_times_mean_free_path_along_best_axis_1e-16_ohm_m2": 21.6, "resistivity_times_mean_free_path_along_worst_axis_1e-16_ohm_m2": 40.7, "spin_polarisation_of_current_percent": 16}, "structure": {"cell": {"a": 6.249, "b": 4.287, "c": 9.065, "beta": 108.02}, "sites": [["La", "2e", 0.2103, 0.25, 0.4295], ["La", "2e", 0.7128, 0.25, 0.9298], ["Ga", "2e", 0.1489, 0.25, 0.786], ["Al", "2e", 0.6561, 0.25, 0.2798]], "relaxed_in": "r²SCAN", "starting_structure": "a calculated one from the Alexandria database"}, "ground_state": {"method": "r²SCAN", "program": "dft", "energy_above_hull_meV_per_atom": 22, "magnetic_order": "ferromagnetic", "kind_of_order_is_decided_in_this_method": false}, "notes_on_the_results": {"notes": ["The plasma frequency is 2.81 eV along b, 2.29 at 3° from a and 2.07 at 3° from the normal to the ab plane, with a root mean square of 2.41.", "The resistivity times λ is 21.6 × 10⁻¹⁶ Ω m² along b, 34.1 at 7° from a and 40.7 at 7° from the normal to the ab plane, with a harmonic mean of 29.9.", "The mean plasma frequency is 1.83 eV for the majority spin and 1.56 eV for the minority spin, which add in squares. In these sums the two spins have 0.48 and 0.20 states per eV and atom, with root-mean-square velocities of 2.79 and 3.72 × 10⁵ m/s. With one relaxation time, the current's spin polarisation is 16%, in favour of the majority spin.", "The remaining notes are on the crystal's structure and ground state.", "The magnetic order is undecided, since the lowest states are too close to rank with confidence. DFT often gives a metal weak moments that the real one lacks, so this one's may not be real."]}, "run_times": {"this_property": ["r²SCAN single point with band energies, 8 runs (8 atoms, 378 k-points, spin-polarised): from 27 s (bands at 95 k-points) to 65 s (bands at 320 k-points) on 16 vCPUs, summing to 5.8 min.", "BoltzTraP2, band interpolation and Boltzmann transport, 4 runs (8 atoms, 16 bands): from 6 s (95 irreducible k-points) to 19 s (1,826 irreducible k-points) on 4 vCPUs (AMD EPYC), summing to 37 s.", "Together these used 95 vCPU-minutes."]}}